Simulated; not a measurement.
{"formula": "Ag3CrCl7", "space_group": "Cm", "property": "magnetic ground state among collinear orders", "method": {"name": "r²SCAN+U+rVV10 (U = 1 eV on Cr)", "program": "dft", "known_error": "On oxides and halides with a U in our tests, it told rightly whether a magnet has a net moment or is an antiferromagnet in 158 of 184, missed measured ordered moments by 0.3 μB on average, and gave an order to 10 of 11 that really have none. Its competing phases and elements may have used any of our builds. Put on one zero, their energies agreed within 0.13 meV per atom in nine of ten, but about one magnetic run in fifty ended in another state."}, "notes": ["The moments are spins alone, and a site's is that within a sphere whose radius is about 0.4 of its atom's shortest bond.", "A label such as Ag1 counts that element's sites, in the structure's order.", "The polarisation is averaged over about 0.1 eV.", "Moments that are too large can reverse the polarisation's sign, as they do in iron."], "caution": "Some of these results are doubtful; see the notes after them.", "structure": {"cell": {"a": 10.02, "b": 8.253, "c": 7.186, "beta": 117.72}, "sites": [["Ag", "2a", 0, 0, 0], ["Ag", "4b", 0.0687, 0.2373, 0.5401], ["Cr", "2a", 0.437, 0, 0.8297], ["Cl", "2a", 0.2194, 0, 0.8735], ["Cl", "2a", 0.6524, 0, 0.7496], ["Cl", "2a", 0.9385, 0, 0.3174], ["Cl", "4b", 0.0512, 0.3027, 0.0807], ["Cl", "4b", 0.3282, 0.2009, 0.5618]], "relaxed_in": "r²SCAN+U+rVV10 (U = 1 eV on Cr)", "starting_structure": "a calculated one from the Alexandria database"}, "values": {"magnetic_order": "ferromagnetic", "kind_of_order_is_decided_in_this_method": false, "net_moment_μB_per_formula_unit": 2.66, "magnetisation_T": 0.12, "site_moments_μB": {"Ag1": -0.04, "Ag2": -0.06, "Cr": 2.72, "Cl2": -0.04, "Cl3": -0.05, "Cl5": -0.05}, "spin_polarisation_at_fermi_level_percent": 11, "list_of_orders": [{"order": "parallel spins", "energy_meV_per_magnetic_atom": 0}, {"order": "spins opposed in none of the Cr–Cr pairs at 6.49 Å and all at 7.19 Å", "energy_meV_per_magnetic_atom": 1.5}, {"order": "spins opposed in half of the Cr–Cr pairs at 6.49 Å and none at 7.19 Å", "energy_meV_per_magnetic_atom": 1.7}, {"order": "spins opposed in all of the Cr–Cr pairs at 6.49 Å and all at 7.19 Å", "energy_meV_per_magnetic_atom": 3.3}]}, "ground_state": {"method": "r²SCAN+U+rVV10", "program": "dft", "energy_above_hull_meV_per_atom": 79}, "notes_on_the_results": {"notes": ["By their coarse meshes of k-points, the list's energies can be several meV off.", "The magnetic order is undecided, since the lowest states are too close to rank with confidence. One of them has opposed spins and no net moment, and the values are for another.", "This is the lowest state found from 16 collinear starts. The list's distances and energies, per Cr, are from rougher runs with fewer k-points, on the structure relaxed from parallel spins. With the full k-points, and relaxed only where that promised a gain, the best other state lies 1.5 meV per Cr higher. The list leaves out further states, from +10.7 up.", "The electrons with a U may settle in several states, and this is the lowest that a search found in this cell.", "The ground state's Fermi level lies about 0.5 eV below a gap of about 1.1 eV, with 1 hole between them for every 11 atoms. It isn't a half-metal: the minority spin has a gap of 2.45 eV, but the Fermi level lies 0.30 eV below it.", "The crystal comes out as a metal with its U, which suits insulators: a U favours moments, and an order of charges or orbitals that would open a gap can be missed."]}}